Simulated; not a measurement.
{"property": "hyperfine couplings of a paramagnetic defect, as ESR and ENDOR would see them", "host": "wurtzite GaN", "formula": "GaN", "defect": "F on a site of N next to Sc on a site of Ga", "symbol": "F_N–Sc_Ga", "charge": 1, "spin_S": "1/2", "method": "Every coupling is calculated by DFT, and not measured, in the plane-wave PAW program VASP 6.6.1 (a patched build), with the tensors as in Szász, Hornos, Marsman and Gali (Phys. Rev. B 88, 075202). Each is under its method's name: the screened hybrid HSE06; DD-PBE0, an unscreened hybrid with a share of 1/ε∞ = 0.184 of exact exchange (with ε∞ from r²SCAN in our DFT code); the meta-GGA r²SCAN; or the GGA PBEsol. With less exact exchange a trapped carrier tends to spread further. The cell has 156 sites, on r²SCAN's lattice from our DFT code, with one mean-value k-point, a cutoff of 405 eV and the PAW files F, Ga_d_GW, N and Sc_sv. The starting structure and the spin came from an earlier search over sites, shapes and spins, in r²SCAN and HSE06 in our DFT code. HSE06 relaxed it at that spin, aiming at forces under 0.05 eV/Å. Each method was then made self-consistent at that one structure and spin, from HSE06's orbitals. To show the one k-point's error, which is probably smaller in the hybrids, PBEsol was also run on a 2×2×2 Monkhorst–Pack mesh. The contact term includes VASP's perturbative term for the core's polarisation at F, N and Sc, which VASP finds with a GGA's potential in every method. It leaves out the frozen core's polarisation at Ga. The calculation is scalar-relativistic, with no spin–orbit coupling, and so has no g shift and no orbital term. It has no vibrations either. Nuclear spins, moments and abundances are from EasySpin's table, after Stone (IAEA INDC(NDS)-0658 and 0650).", "lab_check": "For nuclei other than transition-metal guests' own, the method passed its check against 73 measured couplings of 45 centres: HSE06's median error in a coupling's size was 7%, with 65 within 30%. DD-PBE0's was 7%, r²SCAN's 10% and PBEsol's 19%. HSE06's median error in 16 measured quadrupole couplings' sizes was 8%, and 58 of 71 centres had the point group of their source's model. Signs weren't checked, and many of the measured values were read from abstracts or from others' tables. Another 8 measured centres have no finished calculation.", "known_error": "In tests in HSE06 on a few centres, the largest coupling of the atom with the most spin changed by up to 7% in a cell twice as large (5 centres, in SiC, AlN, Si₃N₄ and HfO₂), by up to 3% with a higher cutoff and finer grids (9 centres), and by under 1% when relaxed further (10). In the first two of those tests, weaker couplings changed by up to 11% and 6%. All of those were at the Γ point. For five more centres in smaller cells of InGaZnO₄, In₂O₃ and ZnO, three of them at a mean-value point, the higher cutoff and finer grids changed none by over 4%. In narrower gaps the spin reaches further, and the errors are larger: for Se⁺ in Si, in PBEsol, 512 sites on a mesh changed the nearest Si's coupling by about 20%, and a weaker one by over a factor of two. Each PAW file was tested on a few small radicals or free ions, against all-electron X2C in PySCF in the same functional, with the coupling's operator by our own code. Each isotope below has VASP's error in a for the worst test with s-like spin, and for the worst with pure p or d spin, whose a comes from polarisation alone, where there was such a test. Those errors are percentages of the all-electron HSE06 value, and a positive one lies on the side away from zero. With p or d spin, much of r²SCAN's and PBEsol's difference from HSE06 in a is this error in the core's treatment, so b and the atoms' spins compare the functionals more fairly. The field gradients weren't tested in that way. Quadrupole couplings of B, Zn, Ga, Ge and In may be somewhat off. Searching 61 defects again, with three times the random moves, found a lower state at 7 of their 183 stable charges (4%).", "definitions": "Couplings are for H = S·A·I, with the state's whole spin S, and include the sign of the isotope's magnetic moment. The isotropic part a is the contact term. The axial part b is half of the dipolar principal value of largest size, so an axial tensor has a + 2b along its axis and a − b across it. At g = 2, 28.0 MHz splits a line by 1 mT. Vzz is the electric field gradient's principal value of largest size, and η is |Vxx − Vyy|/|Vzz|. In the methods other than HSE06, b and Vzz are from the principal values whose axes lie nearest to HSE06's. An atom's spin is the net spin, in electrons, of all the space that is nearer to it than to any other atom, so a vacancy's is shared among its neighbours. The parts by angular momentum are those within its PAW sphere, which misses much of a diffuse orbital and can take in some of a neighbour's. Places are in Å from the defect's middle. They and the axes are in the Cartesian frame of the primitive cell below. A small v is a vacancy.", "notes": ["In the search this charge was never the lowest, at any Fermi level in the gap, so it would be seen only out of equilibrium, as after light or irradiation."], "structure_in_HSE06": {"in_words": "One F lies 0.70 Å from a 4-fold site of N, with 2 Ga at 2.01 to 2.04 Å and 1 Sc at 2.08 Å. One Sc lies on a 4-fold site of Ga, with 3 N at 2.03 to 2.07 Å and 1 F at 2.08 Å. Those two atoms are 2.08 Å apart.", "atoms_as_element_x_y_z_spin": ["F 0.32 0.86 -0.48 0.12", "Sc -0.32 -0.86 0.48 0.13", "Ga 1.60 1.98 0.59 0.01", "N -1.95 -1.89 -0.16 0.00", "Ga -0.23 0.93 -2.45 0.01", "N -0.28 -0.92 2.53 0.01", "N 1.38 -1.87 -0.13 0.01", "N 3.00 0.92 -0.12 0.00", "N 1.38 1.86 -2.78 0.00", "Ga -1.98 1.82 0.60 0.38"]}, "spin_on_all_atoms_by_element": {"HSE06": {"F": 0.12, "Ga": 0.44, "N": 0.31, "Sc": 0.13}, "DD-PBE0": {"F": 0.11, "Ga": 0.44, "N": 0.31, "Sc": 0.13}, "r²SCAN": {"F": 0.11, "Ga": 0.43, "N": 0.33, "Sc": 0.13}, "PBEsol": {"F": 0.11, "Ga": 0.42, "N": 0.34, "Sc": 0.13}, "PBEsol on the mesh": {"F": 0.11, "Ga": 0.42, "N": 0.34, "Sc": 0.13}}, "isotopes": {"¹⁹F": {"I": "1/2", "γ/2π_MHz/T": 40.078, "natural_abundance_percent": 100.0, "tests_on_radicals": {"with s-like spin": {"all_electron_a_in_HSE06_MHz": 999, "VASP's_error_percent": {"HSE06": -1, "r²SCAN": 7, "PBEsol": 0}}, "with pure p spin": {"all_electron_a_in_HSE06_MHz": 153, "VASP's_error_percent": {"HSE06": 32, "r²SCAN": 205, "PBEsol": 59}}, "VASP's_error_in_b_in_HSE06_percent": 1}}, "⁴⁵Sc": {"I": "7/2", "γ/2π_MHz/T": 10.359, "Q_barn": -0.22, "natural_abundance_percent": 100.0, "tests_on_radicals": {"with pure d spin": {"all_electron_a_in_HSE06_MHz": -230, "VASP's_error_percent": {"HSE06": 3, "r²SCAN": -24, "PBEsol": 4}}, "with s-like spin": {"all_electron_a_in_HSE06_MHz": 1569, "VASP's_error_percent": {"HSE06": -4, "r²SCAN": 1, "PBEsol": -4}}, "VASP's_error_in_b_in_HSE06_percent": 13}}, "⁶⁹Ga": {"I": "3/2", "γ/2π_MHz/T": 10.248, "Q_barn": 0.171, "natural_abundance_percent": 60.108, "tests_on_radicals": {"with s-like spin": {"all_electron_a_in_HSE06_MHz": 1783, "VASP's_error_percent": {"HSE06": -1, "r²SCAN": -3, "PBEsol": 0}}, "with pure p spin": {"all_electron_a_in_HSE06_MHz": -310, "VASP's_error_percent": {"HSE06": 22, "r²SCAN": 31, "PBEsol": 5}}, "VASP's_error_in_b_in_HSE06_percent": -2}}, "¹⁴N": {"I": "1", "γ/2π_MHz/T": 3.078, "Q_barn": 0.02044, "natural_abundance_percent": 99.632, "tests_on_radicals": {"with s-like spin": {"all_electron_a_in_HSE06_MHz": 127, "VASP's_error_percent": {"HSE06": 2, "r²SCAN": 13, "PBEsol": 5}}, "with pure p spin": {"all_electron_a_in_HSE06_MHz": 26.2, "VASP's_error_percent": {"HSE06": 6, "r²SCAN": 67, "PBEsol": 22}}, "VASP's_error_in_b_in_HSE06_percent": 3}}}, "about_the_shells": "No symmetry was imposed on the runs. The approximate point group has those of the crystal's operations that keep the nearby atoms within 0.07 Å (0.2 Å in a flexible network, if its bonds match), and the main spins and their couplings within 15%, in HSE06 or on a mesh if one was run. Spins and tensors are averaged over it, since the supercell and its k-point often have less symmetry than the defect. Where they split like nuclei by more than that, the group found is too low. A shell is the nuclei of one element that lie about as far from the defect's middle and whose principal values match within about 5% of the largest, by symmetry or by chance. Its values are their mean, and its place, neighbours and axis are those of one of them. Only the defect's own atoms, those with the most spin and the most strongly coupled are given, and none that lies nearly as close to the defect's image in the next cell. The values are for one frozen structure, whose spin can be gathered on fewer atoms than ESR finds. A real centre that hops or tunnels between like distortions shows their average, and one on another of the host's sites may differ.", "approximate_point_group": "C1", "shells": [{"nucleus": "¹⁹F", "count": 1, "role": "the defect's own", "place_Å": "0.32 0.86 -0.48", "from_the_nearest_atom_with_the_most_spin_Å": 2.73, "neighbours": "2 Ga at 2.01 to 2.04 Å and 1 Sc at 2.08 Å", "spin_on_each_atom": {"HSE06": 0.115, "DD-PBE0": 0.114, "r²SCAN": 0.111, "PBEsol": 0.11, "PBEsol on the mesh": 0.109}, "spin_in_its_sphere_in_HSE06": {"s": 0.007, "p": 0.037}, "isotropic_a_MHz": {"HSE06": 737, "DD-PBE0": 728, "r²SCAN": 717, "PBEsol": 706, "PBEsol on the mesh": 696}, "core's_part_of_a_in_HSE06_MHz": -49.8, "axial_b_MHz": {"HSE06": 92.5, "DD-PBE0": 92.5, "r²SCAN": 96.3, "PBEsol": 89.4, "PBEsol on the mesh": 88.9}, "principal_values_in_HSE06_MHz": [922, 647, 642], "axis_of_b_in_HSE06": "0.83 -0.35 -0.43"}, {"nucleus": "⁴⁵Sc", "count": 1, "role": "the defect's own", "place_Å": "-0.32 -0.86 0.48", "from_the_nearest_atom_with_the_most_spin_Å": 3.16, "neighbours": "3 N at 2.03 to 2.07 Å and 1 F at 2.08 Å", "spin_on_each_atom": {"HSE06": 0.134, "DD-PBE0": 0.134, "r²SCAN": 0.128, "PBEsol": 0.127, "PBEsol on the mesh": 0.128}, "spin_in_its_sphere_in_HSE06": {"s": 0.008, "p": 0.015, "d": 0.061}, "isotropic_a_MHz": {"HSE06": 84.3, "DD-PBE0": 82.7, "r²SCAN": 85.3, "PBEsol": 76.9, "PBEsol on the mesh": 77.1}, "core's_part_of_a_in_HSE06_MHz": -10.7, "axial_b_MHz": {"HSE06": 14.8, "DD-PBE0": 14.7, "r²SCAN": 14.4, "PBEsol": 13.4, "PBEsol on the mesh": 13.6}, "principal_values_in_HSE06_MHz": [114, 70.4, 68.4], "axis_of_b_in_HSE06": "-0.59 0.80 0.10", "quadrupole_coupling_eQVzz/h_MHz": {"HSE06": -19.6, "DD-PBE0": -19.6, "r²SCAN": -19.6, "PBEsol": -19.9, "PBEsol on the mesh": -19.8}, "η_in_HSE06": 0.54}, {"nucleus": "⁶⁹Ga", "count": 1, "role": "the one with the most spin in HSE06", "place_Å": "-1.98 1.82 0.60", "neighbours": "3 N at 1.94 to 1.95 Å", "spin_on_each_atom": {"HSE06": 0.379, "DD-PBE0": 0.369, "r²SCAN": 0.373, "PBEsol": 0.335, "PBEsol on the mesh": 0.334}, "spin_in_its_sphere_in_HSE06": {"s": 0.08, "p": 0.141, "d": 0.009}, "isotropic_a_MHz": {"HSE06": 1531, "DD-PBE0": 1501, "r²SCAN": 1602, "PBEsol": 1406, "PBEsol on the mesh": 1399}, "axial_b_MHz": {"HSE06": 91.4, "DD-PBE0": 89.7, "r²SCAN": 91.8, "PBEsol": 81.2, "PBEsol on the mesh": 80.9}, "principal_values_in_HSE06_MHz": [1713, 1440, 1438], "axis_of_b_in_HSE06": "0.78 -0.57 -0.26", "quadrupole_coupling_eQVzz/h_MHz": {"HSE06": 30.5, "DD-PBE0": 31.2, "r²SCAN": 29.1, "PBEsol": 33.9, "PBEsol on the mesh": 33.9}, "η_in_HSE06": 0.17}, {"nucleus": "⁶⁹Ga", "count": 1, "place_Å": "-5.10 1.84 0.52", "from_the_nearest_atom_with_the_most_spin_Å": 3.11, "neighbours": "4 N at 1.93 to 1.95 Å", "spin_on_each_atom": {"HSE06": 0.011, "DD-PBE0": 0.011, "r²SCAN": 0.012, "PBEsol": 0.012, "PBEsol on the mesh": 0.013}, "spin_in_its_sphere_in_HSE06": {"s": 0.004, "p": 0.005, "d": 0.002}, "isotropic_a_MHz": {"HSE06": 75.6, "DD-PBE0": 79.5, "r²SCAN": 86.1, "PBEsol": 93.0, "PBEsol on the mesh": 94.7}, "axial_b_MHz": {"HSE06": 4.38, "DD-PBE0": 4.44, "r²SCAN": 4.62, "PBEsol": 4.36, "PBEsol on the mesh": 4.43}, "principal_values_in_HSE06_MHz": [84.4, 71.6, 70.9], "axis_of_b_in_HSE06": "-0.61 0.63 0.48", "quadrupole_coupling_eQVzz/h_MHz": {"HSE06": -4.25, "DD-PBE0": -4.29, "r²SCAN": -4.26, "PBEsol": -4.39, "PBEsol on the mesh": -4.35}, "η_in_HSE06": 0.32}, {"nucleus": "¹⁴N", "count": 2, "place_Å": "-1.90 1.86 2.54", "from_the_nearest_atom_with_the_most_spin_Å": 1.94, "neighbours": "4 Ga at 1.93 to 1.95 Å", "spin_on_each_atom": {"HSE06": 0.089, "DD-PBE0": 0.089, "r²SCAN": 0.091, "PBEsol": 0.086, "PBEsol on the mesh": 0.087}, "spin_in_its_sphere_in_HSE06": {"s": 0.011, "p": 0.054}, "isotropic_a_MHz": {"HSE06": 32.1, "DD-PBE0": 31.8, "r²SCAN": 34.8, "PBEsol": 30.3, "PBEsol on the mesh": 30.4}, "core's_part_of_a_in_HSE06_MHz": -3.65, "axial_b_MHz": {"HSE06": 4.14, "DD-PBE0": 4.14, "r²SCAN": 4.31, "PBEsol": 3.84, "PBEsol on the mesh": 3.89}, "principal_values_in_HSE06_MHz": [40.4, 28.1, 27.9], "axis_of_b_in_HSE06": "-0.42 0.33 0.85", "quadrupole_coupling_eQVzz/h_MHz": {"HSE06": -0.14, "DD-PBE0": -0.15, "r²SCAN": -0.14, "PBEsol": -0.16, "PBEsol on the mesh": -0.18}, "η_in_HSE06": 0.83}, {"nucleus": "¹⁴N", "count": 1, "place_Å": "-1.86 3.64 -0.11", "from_the_nearest_atom_with_the_most_spin_Å": 1.95, "neighbours": "4 Ga at 1.95 to 1.96 Å", "spin_on_each_atom": {"HSE06": 0.038, "DD-PBE0": 0.039, "r²SCAN": 0.04, "PBEsol": 0.041, "PBEsol on the mesh": 0.039}, "spin_in_its_sphere_in_HSE06": {"s": 0.004, "p": 0.023}, "isotropic_a_MHz": {"HSE06": 11.9, "DD-PBE0": 12.0, "r²SCAN": 13.8, "PBEsol": 12.7, "PBEsol on the mesh": 12.6}, "core's_part_of_a_in_HSE06_MHz": -1.55, "axial_b_MHz": {"HSE06": 1.88, "DD-PBE0": 1.93, "r²SCAN": 2.02, "PBEsol": 1.92, "PBEsol on the mesh": 1.81}, "principal_values_in_HSE06_MHz": [15.7, 10.0, 10.0], "axis_of_b_in_HSE06": "-0.45 0.89 -0.10", "quadrupole_coupling_eQVzz/h_MHz": {"HSE06": 0.24, "DD-PBE0": 0.24, "r²SCAN": 0.24, "PBEsol": 0.25, "PBEsol on the mesh": 0.25}, "η_in_HSE06": 0.79}, {"nucleus": "¹⁴N", "count": 1, "place_Å": "-6.67 0.91 -0.12", "from_the_nearest_atom_with_the_most_spin_Å": 4.83, "neighbours": "4 Ga at 1.93 to 1.95 Å", "spin_on_each_atom": {"HSE06": 0.009, "DD-PBE0": 0.009, "r²SCAN": 0.01, "PBEsol": 0.011, "PBEsol on the mesh": 0.012}, "spin_in_its_sphere_in_HSE06": {"s": 0.001, "p": 0.006}, "isotropic_a_MHz": {"HSE06": 3.93, "DD-PBE0": 4.14, "r²SCAN": 4.82, "PBEsol": 5.3, "PBEsol on the mesh": 5.12}, "core's_part_of_a_in_HSE06_MHz": -0.35, "axial_b_MHz": {"HSE06": 0.43, "DD-PBE0": 0.45, "r²SCAN": 0.49, "PBEsol": 0.48, "PBEsol on the mesh": 0.53}, "principal_values_in_HSE06_MHz": [4.79, 3.51, 3.49], "axis_of_b_in_HSE06": "0.97 0.18 0.15", "quadrupole_coupling_eQVzz/h_MHz": {"HSE06": -0.15, "DD-PBE0": -0.15, "r²SCAN": -0.15, "PBEsol": -0.13, "PBEsol on the mesh": -0.12}, "η_in_HSE06": 0.55}, {"nucleus": "¹⁴N", "count": 1, "place_Å": "1.38 -1.87 -0.13", "from_the_nearest_atom_with_the_most_spin_Å": 5.05, "neighbours": "3 Ga at 1.94 Å and 1 Sc at 2.07 Å", "spin_on_each_atom": {"HSE06": 0.009, "DD-PBE0": 0.009, "r²SCAN": 0.01, "PBEsol": 0.011, "PBEsol on the mesh": 0.011}, "spin_in_its_sphere_in_HSE06": {"s": 0.001, "p": 0.005}, "isotropic_a_MHz": {"HSE06": 2.86, "DD-PBE0": 2.92, "r²SCAN": 3.23, "PBEsol": 3.14, "PBEsol on the mesh": 3.6}, "core's_part_of_a_in_HSE06_MHz": -0.36, "axial_b_MHz": {"HSE06": 0.51, "DD-PBE0": 0.53, "r²SCAN": 0.58, "PBEsol": 0.57, "PBEsol on the mesh": 0.56}, "principal_values_in_HSE06_MHz": [3.87, 2.36, 2.35], "axis_of_b_in_HSE06": "0.85 -0.38 -0.36", "quadrupole_coupling_eQVzz/h_MHz": {"HSE06": -1.83, "DD-PBE0": -1.83, "r²SCAN": -1.81, "PBEsol": -1.78, "PBEsol on the mesh": -1.78}, "η_in_HSE06": 0.08}], "agreement_between_methods": {"about": "Each is against HSE06. The overlap is 1 − Σ|s − s′|/Σ(|s| + |s′|) over all atoms, and is 1 where their spins are the same. The counts and the mean are over the shells above that have a principal value of 5 MHz or more in HSE06, and the mean is of the changes' sizes, in the principal value whose axis lies nearest to that of HSE06's largest.", "DD-PBE0": {"overlap_of_the_atoms'_spins": 0.99, "shells_with_the_same_sign_of_a": "6 of 6", "same_strongest_shell": true, "mean_change_in_the_largest_principal_value_percent": 2}, "r²SCAN": {"overlap_of_the_atoms'_spins": 0.97, "shells_with_the_same_sign_of_a": "6 of 6", "same_strongest_shell": true, "mean_change_in_the_largest_principal_value_percent": 7}, "PBEsol": {"overlap_of_the_atoms'_spins": 0.94, "shells_with_the_same_sign_of_a": "6 of 6", "same_strongest_shell": true, "mean_change_in_the_largest_principal_value_percent": 9}}, "host_crystal": {"space_group": "P6_3mc", "primitive_cell_Å": ["3.1839 0.0000 0.0000", "-1.5920 2.7574 0.0000", "0.0000 0.0000 5.1846"], "supercell_matrix": [[3, -1, 1], [-2, -3, 2], [1, -2, -2]], "nearest_image_Å": 12.6}, "run_times": ["a rough start in PBEsol or PBEsol+U, an HSE06 relaxation, and the couplings in HSE06 and then in the three other methods, and in PBEsol on a mesh, in VASP (156 atoms): 27,825 s on 32 vCPUs (Intel Xeon)."]}